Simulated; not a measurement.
{"formula": "C4H10N4O6", "space_group": "P2_1/c", "property": "electric field gradients and quadrupole couplings", "method": {"name": "r²SCAN+rVV10", "program": "dft", "known_error": "In our tests on 74 crystals, 83 quadrupole couplings of various elements lay typically 10% from the measured ones, and within 25% four times in five, though small ones can be far off."}, "notes": ["The gradients are for atoms at rest. Vzz is the tensor's principal value of largest size. A coupling is the size of eQVzz/h, for the isotope's tabulated quadrupole moment Q (Stone, IAEA, INDC(NDS)-0833, 2021). A site's number counts its element's sites in the structure's order.", "Our tests had no ²H, and no ¹⁴N in a molecule. Where water or a CH₃, NH₃ or NH₄ group turns, a measured coupling is an average, and can be far smaller.", "The remaining notes are on the crystal's structure and ground state.", "In a crystal of molecules, the gap in r²SCAN+rVV10 was typically 35 to 45% narrower than by G₀W₀ in our tests."], "structure": {"cell": {"a": 4.958, "b": 12.353, "c": 6.581, "beta": 94.47}, "sites": [["C", "4e", 0.1265, 0.0279, 0.0505], ["C", "4e", 0.2245, 0.6309, 0.1265], ["H", "4e", 0.0615, 0.2286, 0.5153], ["H", "4e", 0.1113, 0.0879, 0.5504], ["H", "4e", 0.3197, 0.7085, 0.6711], ["H", "4e", 0.4571, 0.4986, 0.7268], ["H", "4e", 0.4596, 0.197, 0.2057], ["O", "4e", 0.1646, 0.1249, 0.031], ["O", "4e", 0.2862, 0.5384, 0.655], ["O", "4e", 0.2921, 0.5337, 0.1692], ["N", "4e", -0.0051, 0.6512, 0.0142], ["N", "4e", 0.3806, 0.714, 0.1941]], "relaxed_in": "r²SCAN+rVV10", "starting_structure": "a measured one from the Crystallography Open Database"}, "values": {"sites": {"C1": {"Vzz_1e21_V_per_m2": 3.6, "asymmetry": 0.6}, "C2": {"Vzz_1e21_V_per_m2": 2.77, "asymmetry": 0.2}, "H1": {"Vzz_1e21_V_per_m2": 3.42, "asymmetry": 0.2, "isotope": "2H", "quadrupole_coupling_size_MHz": 0.237, "highest_NQR_line_MHz": 0.189}, "H2": {"Vzz_1e21_V_per_m2": 3.15, "asymmetry": 0.21, "isotope": "2H", "quadrupole_coupling_size_MHz": 0.218, "highest_NQR_line_MHz": 0.175}, "H3": {"Vzz_1e21_V_per_m2": 3.47, "asymmetry": 0.19, "isotope": "2H", "quadrupole_coupling_size_MHz": 0.24, "highest_NQR_line_MHz": 0.191}, "H4": {"Vzz_1e21_V_per_m2": 1.29, "asymmetry": 0.25, "isotope": "2H", "quadrupole_coupling_size_MHz": 0.089, "highest_NQR_line_MHz": 0.073}, "H5": {"Vzz_1e21_V_per_m2": 3.38, "asymmetry": 0.2, "isotope": "2H", "quadrupole_coupling_size_MHz": 0.234, "highest_NQR_line_MHz": 0.187}, "O1": {"Vzz_1e21_V_per_m2": -14.3, "asymmetry": 0.19, "isotope": "17O", "quadrupole_coupling_size_MHz": 8.83, "highest_NQR_line_MHz": 2.63}, "O2": {"Vzz_1e21_V_per_m2": 11.7, "asymmetry": 0.1, "isotope": "17O", "quadrupole_coupling_size_MHz": 7.21, "highest_NQR_line_MHz": 2.16}, "O3": {"Vzz_1e21_V_per_m2": 12.8, "asymmetry": 0.55, "isotope": "17O", "quadrupole_coupling_size_MHz": 7.92, "highest_NQR_line_MHz": 2.26}, "N1": {"Vzz_1e21_V_per_m2": -7.74, "asymmetry": 0.34, "Vzz_axis": "at 88° to the line to its nearest atom, an H", "isotope": "14N", "quadrupole_coupling_size_MHz": 3.83, "highest_NQR_line_MHz": 3.19}, "N2": {"Vzz_1e21_V_per_m2": -8.25, "asymmetry": 0.27, "Vzz_axis": "at 86° to the line to its nearest atom, an H", "isotope": "14N", "quadrupole_coupling_size_MHz": 4.08, "highest_NQR_line_MHz": 3.34}}}, "ground_state": {"method": "r²SCAN+rVV10", "program": "dft", "energy_above_hull_meV_per_atom": 50, "magnetic_order": "none"}, "notes_on_the_results": {"notes": ["By Löwdin's projections, N1's p orbital along the axis of Vzz holds 1.68 electrons, and the two across it 1.29 each on average; N2's p orbital along the axis of Vzz holds 1.69 electrons, and the two across it 1.29 each on average. These counts move charge from anions to cations, so they compare only between sites with like neighbours, and to about 0.03 electron. In our tests such counts followed large changes of a gradient, but not always those of about 10%.", "The remaining notes are on the crystal's structure and ground state.", "Its volume ends 6% smaller than in the measured structure from which it began. The calculation leaves out thermal and zero-point expansion."]}, "run_times": {"this_property": ["r²SCAN+rVV10 single point with electric field gradients (48 atoms, 96 k-points): 20 s on 16 vCPUs (AMD EPYC).", "r²SCAN+rVV10 single point (48 atoms, 96 k-points): 16 s on 16 vCPUs (AMD EPYC).", "Together these used 9.6 vCPU-minutes."]}}